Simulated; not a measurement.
{"formula": "ZnAl3", "space_group": "Cmmm", "property": "relaxed structure and formation energy", "method": {"name": "r²SCAN", "program": "dft", "known_error": "On alloys and other crystals with few anions or none in our tests, it missed measured formation enthalpies by 0.05 eV per atom and volumes by 1.5% on average. Its competing phases and elements may have used any of our builds. Put on one zero, their energies agreed within 0.13 meV per atom in nine of ten, but about one magnetic run in fifty ended in another state."}, "notes": ["A learned potential took the relaxation's first steps, and DFT finished it. No distortion of lower symmetry was looked for, except any that an order of spins or orbitals brings, so the crystal may be unstable against one.", "The hull is built from a list of measured and predicted phases of these elements, in the same method. Most of those were relaxed by a learned potential and then loosely by DFT, which in a few left the potential's cell as it was.", "The states at the Fermi level are averaged over about 0.1 eV.", "A label such as Al1 counts that element's sites, in the structure's order.", "The formation energy is relative to hcp Zn and fcc Al."], "caution": "Some of these results are doubtful; see the notes after them.", "values": {"formation_energy_eV_per_atom": 0.029, "energy_above_hull_meV_per_atom": 29, "cohesive_energy_eV_per_atom": 3.03, "band_gap_eV": 0.0, "states_at_fermi_level_per_eV_per_atom": 0.32, "unenhanced_sommerfeld_coefficient_mJ_per_K2_per_mol_of_atoms": 0.76, "density_g_per_cm3": 3.89, "volume_Å3_per_atom": 15.63, "magnetic_order": "none", "dimensions_of_bonding": 3, "is_polar": false, "nearest_neighbours_Å": {"Al–Al": 2.8, "Zn–Al": 2.8}, "neighbours": {"Zn": "10 Al at 2.80 Å and 2 Zn at 2.83 Å [cuboctahedron]", "Al1": "10 Al (8 at 2.80 and 2 at 2.83 Å) and 2 Zn at 2.80 Å [cuboctahedron]", "Al2": "4 Zn at 2.80 Å and 8 Al (6 at 2.80 and 2 at 2.83 Å) [cuboctahedron]"}, "lowest_mixture_of_other_formulas": [{"formula": "Al", "share_of_atoms": 0.75}, {"formula": "Zn", "share_of_atoms": 0.25}], "energy_above_that_mixture_meV_per_atom": 29}, "structure": {"cell": {"a": 5.604, "b": 7.879, "c": 2.832}, "sites": [["Zn", "2a", 0, 0, 0], ["Al", "2b", 0.5, 0, 0], ["Al", "4f", 0.25, 0.25, 0.5]], "relaxed_in": "r²SCAN", "before_relaxation": {"source": "a calculated one from the Alexandria database", "space_group": "Cmmm", "cell": {"a": 5.712, "b": 8.059, "c": 2.821}, "sites": [["Zn", "2a", 0, 0, 0], ["Al", "2b", 0.5, 0, 0], ["Al", "4f", 0.25, 0.25, 0.5]]}}, "notes_on_the_results": {"notes": ["Another structure of this formula, one from Alexandria in space group R-3m, lies 10 meV per atom below the crystal. That structure has a formation energy of 0.019 eV per atom and 15.6 Å³ per atom, and is listed with 4 atoms in its primitive cell. On its own mesh of k-points, that structure's gap is zero in r²SCAN.", "No moments survive from a start with parallel spins."]}, "run_times": {"relaxation_and_ground_state": ["The learned potential PET-MAD, first guess at the structure, which DFT may not use (4 atoms): 18 s on 4 vCPUs (Intel Xeon).", "r²SCAN single point, 3 runs (4 atoms): from 6 s (128 k-points, spin-polarised) to 6 s (540 k-points, light settings) on 4 vCPUs, summing to 18 s.", "r²SCAN relaxation (4 atoms, 600 k-points, 6 steps): 16 s on 4 vCPUs (AMD EPYC).", "r²SCAN relaxation (4 atoms, 3,264 k-points, 5 steps): 6 s on 16 vCPUs (AMD EPYC).", "r²SCAN single point with band energies (4 atoms, 704 k-points, bands at 520 k-points): 8 s on 4 vCPUs (AMD EPYC).", "Together these used 5.6 vCPU-minutes."]}}